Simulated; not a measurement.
{"formula": "CsBr", "space_group": "Pm-3m", "property": "relaxed structure and ground state", "method": {"name": "vdW-DF3-opt2", "program": "VASP 6.6.1", "in_general": "The crystal is relaxed with density functional theory in VASP, a plane-wave PAW code, using vdW-DF3-opt2, a nonlocal van der Waals functional, with spin. DFT starts from a learned potential's guess (PET-MAD or PET-OMat) where that lies near the starting structure, and from the starting structure too where the guess goes far. A few collinear magnetic orders are tried wherever a moment survives, and the relaxation keeps the starting symmetry unless such an order lowers it. All this is at 0 K, for perfectly ordered crystals, without zero-point energy, spin–orbit coupling or a Hubbard U. VASP gives the energies, forces and stresses, and our own optimiser moves the atoms and the cell, with the stress corrected for the finite cutoff."}, "structure": {"cell": {"a": 4.248}, "sites": [["Cs", "1a", 0, 0, 0], ["Br", "1b", 0.5, 0.5, 0.5]], "relaxed_in": "vdW-DF3-opt2", "starting_structure": "a measured one from the Crystallography Open Database", "before_relaxation": {"space_group": "Pm-3m", "cell": {"a": 4.286}, "sites": [["Cs", "1a", 0, 0, 0], ["Br", "1b", 0.5, 0.5, 0.5]]}}, "values": {"volume_Å3_per_atom": 38.33, "density_g_per_cm3": 4.61, "formation_energy_eV_per_atom": -1.865, "band_gap_eV": 4.44, "least_direct_gap_eV": 4.44, "magnetic_order": "none"}, "measured": ["Measured at an unlisted temperature: a = 4.286 Å (Wyckoff, Crystal Structures, volume 1, 1963; COD 9008788). That cell is probably in the old kX units, and so may be 0.2% too short. The relaxed volume is 2.6% smaller."], "notes_on_the_results": {"notes": ["Relaxed CsBr: space group Pm-3m, 2 atoms in the primitive cell, 38.33 Å³ per atom, 4.61 g/cm³", "Neighbours: Cs has 8 Br at 3.68 Å [CsBr₈ cube]. Br has 8 Cs at 3.68 Å.", "Formation energy: −1.865 eV per atom, from bcc Cs (space group Im-3m) and solid Br₂ (space group Cmce).", "Magnetism: no moments survive from a start with parallel spins.", "Band gap (vdW-DF3-opt2): 4.44 eV, direct, at Γ."]}, "run_times": {"this_calculation": ["The learned potential PET-MAD, first guess at the structure, which DFT may not use (2 atoms): 14 s on 4 vCPUs (Intel Xeon).", "VASP, vdW-DF3-opt2 single point (2 atoms, 54 k-points, spin-polarised, light settings): 14 s on 16 vCPUs (AMD EPYC).", "The learned potential PET-OMat, finite-difference Hessian to precondition DFT's relaxation, 2 runs (2 atoms): 7 to 11 s each on 4 vCPUs (AMD EPYC).", "VASP, vdW-DF3-opt2 relaxation, 2 runs (2 atoms): 46 s (54 k-points, 4 steps) and 58 s (256 k-points, 3 steps) on 16 vCPUs (AMD EPYC).", "VASP, vdW-DF3-opt2 single point with band energies (2 atoms, 108 k-points, bands at 50 k-points): 19 s on 16 vCPUs (AMD EPYC).", "Together these used 39 vCPU-minutes."]}}